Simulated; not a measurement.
{"formula": "CaMg5Au2", "space_group": "Immm", "property": "plasma frequency and Fermi velocity", "method": {"name": "r²SCAN", "program": "The DFT code and BoltzTraP2 26.3.1", "known_error": "In our tests on 28 metals, its plasma frequencies missed the measured ones by 13% in the median and were mostly too high, most of all in the magnets Fe and FeSn, at 1.7 and 2.6 times the measured."}, "notes": ["BoltzTraP2 interpolated the bands from 1319 irreducible k-points. The sums over the Fermi surface are at 300 K, without spin–orbit coupling. The plasma frequency is Drude's, unscreened. All electrons are taken to have one mean free path λ, which isn't calculated. Correlations that make electrons heavier are left out."], "values": {"plasma_frequency_eV": 5.85, "rms_fermi_velocity_1e5_m_per_s": 8.37, "resistivity_times_mean_free_path_1e-16_ohm_m2": 12.5, "lowest_plasma_frequency_eV": 5.69, "highest_plasma_frequency_eV": 6.13, "resistivity_times_mean_free_path_along_best_axis_1e-16_ohm_m2": 11.3, "resistivity_times_mean_free_path_along_worst_axis_1e-16_ohm_m2": 13.6}, "structure": {"cell": {"a": 4.222, "b": 8.35, "c": 10.281}, "sites": [["Ca", "2a", 0, 0, 0], ["Mg", "2d", 0.5, 0, 0.5], ["Mg", "8l", 0, 0.1858, 0.3405], ["Au", "4j", 0.5, 0, 0.2362]], "relaxed_in": "r²SCAN", "starting_structure": "a calculated one from the Alexandria database"}, "ground_state": {"method": "r²SCAN", "program": "dft", "energy_above_hull_meV_per_atom": 36, "magnetic_order": "none"}, "notes_on_the_results": {"notes": ["The plasma frequency is 6.13 eV along a, 5.74 along c and 5.69 along b, with a root mean square of 5.85. On their own k-mesh, these sums have 0.42 states per eV and atom at the Fermi level.", "The resistivity times λ is 11.3 × 10⁻¹⁶ Ω m² along a, 12.9 along c and 13.6 along b, with a harmonic mean of 12.5."]}, "run_times": {"this_property": ["r²SCAN single point with band energies (8 atoms, 288 k-points, bands at 78 k-points): 21 s on 4 vCPUs (AMD EPYC).", "r²SCAN single point with band energies, 6 runs (8 atoms, 288 k-points): from 11 s (bands at 192 k-points) to 23 s (bands at 524 k-points) on 16 vCPUs (AMD EPYC), summing to 98 s.", "BoltzTraP2, band interpolation and Boltzmann transport, 4 runs (8 atoms, 6 bands): from 10 s (78 irreducible k-points) to 22 s (1,319 irreducible k-points) on 4 vCPUs (AMD EPYC), summing to 57 s.", "Together these used 31 vCPU-minutes."]}}